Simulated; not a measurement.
{"formula": "HoSeF", "space_group": "Pnma", "property": "electronic permittivity and Born charges", "method": {"name": "HSE06 perturbation theory, with the ions held, on the structure from r²SCAN", "program": "our DFT code", "known_error": "In our tests of HSE06 on 19 crystals without moments, the electronic permittivity was typically 2% from the measured one, and at worst 35% too low, but no tested crystal had 4f in the core."}, "notes": ["The indices and the reflectance, at normal incidence, hold well below the gap and above the vibrations, and the polarisability is by Clausius and Mossotti's relation. A single permittivity is a mean over directions, and the single index and the reflectance follow from the mean electronic permittivity. The principal indices are listed lowest first, and the birefringence is their spread.", "Tensors have x along a and y in the plane of a and b, and a Born tensor is that of the atom at its site's listed position, with a row for each direction of the field.", "The structure's stability wasn't tested in HSE06.", "The remaining notes are on the crystal's structure and ground state.", "Ho is calculated as trivalent, with its 4f electrons held in the core, so their moment and levels are left out. Its PAW file is pslibrary's, regenerated with an added f projector that was set by agreement with VASP.", "The gap in r²SCAN is usually too narrow, but the 4f levels that are left out, above all Pr's and Tb's, can really lie inside a wide gap, and make the real one narrower still."], "caution": "Some of these results are doubtful; see the notes after them.", "structure": {"cell": {"a": 9.878, "b": 4.067, "c": 6.273}, "sites": [["Ho", "4c", 0.0781, 0.25, 0.2326], ["Se", "4c", 0.3339, 0.25, 0.0343], ["F", "4c", 0.4673, 0.25, 0.5913]], "relaxed_in": "r²SCAN", "starting_structure": "a calculated one from the Materials Project"}, "values": {"electronic_permittivity": 4.58, "refractive_index": 2.14, "principal_refractive_indices": [2.077, 2.077, 2.26], "birefringence": 0.183, "reflectance_below_the_gap": 0.132, "electronic_polarisability_Å3_per_formula_unit": 8.18, "electronic_permittivity_tensor": [[5.11, 0, 0], [0, 4.31, 0], [0, 0, 4.31]], "born_charges_e": [{"site": "Ho", "mean": 3.91, "tensor": [[4.07, 0, -0.58], [0, 3.73, 0], [-0.27, 0, 3.92]]}, {"site": "Se", "mean": -2.21, "tensor": [[-2.83, 0, 0.15], [0, -1.86, 0], [0.38, 0, -1.94]]}, {"site": "F", "mean": -1.7, "tensor": [[-1.25, 0, 0.48], [0, -1.87, 0], [0.52, 0, -1.98]]}]}, "ground_state": {"method": "r²SCAN", "program": "our DFT code", "energy_above_hull_meV_per_atom": 0, "magnetic_order_without_4f_moments": "none"}, "notes_on_the_results": {"notes": ["The field's k-mesh was a little too coarse. So HSE06's response is corrected by two thirds of the change that r²SCAN shows from that mesh to a converged one, since HSE06's electronic permittivity changed by about that share in our tests. Uncorrected, the mean electronic permittivity is 4.47.", "The remaining notes are on the crystal's structure and ground state.", "Learned potentials relaxed some other structures of this formula and put them higher, and DFT didn't calculate them, so one may still be lower."]}, "run_times": {"this_property": ["Our DFT code, HSE06 single point (12 atoms, 12 k-points): 32 s on 16 vCPUs (Intel Xeon).", "Our DFT code, HSE06 DFPT permittivity and Born charges with their ground state (12 atoms, 12 k-points): 5.9 min on 16 vCPUs (Intel Xeon).", "Our DFT code, r²SCAN DFPT permittivity and Born charges with their ground state (12 atoms, 12 k-points): 87 s on 4 vCPUs (Intel Xeon).", "Our DFT code, r²SCAN DFPT permittivity and Born charges with their ground state (12 atoms, 36 k-points, 384-point k-mesh for the field's response in a reduced basis): 1.9 min on 16 vCPUs (AMD EPYC).", "Together these used 2.3 vCPU-hours."]}}